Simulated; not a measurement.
{"material": "P-42₁c Pd₄Se(100) on P-62m Pt₂Ge(10-10)", "family": "joints between two conductors", "design": {"substrate": "Pt2Ge", "film": "Pd4Se", "fit": 1}, "method": "One abrupt interface between two stoichiometric slabs in vacuum, at 0 K, with the film strained to the substrate. Indices are on the axes of each space group's standard setting. Each crystal was relaxed beforehand in r²SCAN+rVV10 in VASP. The learned potential PET-MAD ranked its faces and endings, and with D3 chose the arrangement, and but for magnetic metals and some other magnets set the film's thinning and inner displacements and each slab's far face, which DFT holds as they are. r²SCAN+rVV10 in our DFT code (PAW, 480 eV, dipole correction) relaxed up to 6 Å on each side of the interface, and the same atoms of each slab alone, for up to three pairs of endings. The values are those of the pair with the highest work of separation less the cost of its two cuts, which is the potential's less what the bare slabs gain in DFT.", "check_against_measurements": {"summary": "The works were compared with published values for 30 pairs. The 6 pairs of solid elements, whose values rest on estimated surface energies, were 0.27 J/m² off (root mean square), but the 24 of a metal on a carbide, nitride or boride, mostly measured as liquid drops and then raised by 28% (the median by which the solid metals' calculated surface energies exceed their liquids' measured surface tensions), were 1.3 J/m² too high on average, and their differences hardly beat predicting none (1.15 against 1.26 J/m²). The work functions of 41 faces, nearly all of elements, were 0.31 eV off, and 0.11 eV too low on average. Works between other compounds, and the distance, are unchecked. About a fifth of the library was added after this comparison: most of its magnets, ordered alloys and semimetals, every crystal of over 24 atoms, and those with Pr, Nd or a noble gas.", "properties": {"work of separation": {"bar": "missed, with an error in a change of 1.18 J/m², against a bar of 0.45 and 1.44 for predicting no change", "least_change_taken_as_resolved": "1.45 J/m²"}, "contact potential": {"bar": "missed, with an error in a change of 0.41 eV, against a bar of 0.30 and 0.82 for predicting no change", "least_change_taken_as_resolved": "0.45 eV"}}}, "warnings": ["Nothing tests how far the two crystals would react in time, or whether this interface could be grown. Other faces, endings or oxygen contents can give very different values."], "caution": "Some of these results are doubtful; see the notes after them.", "substrate": {"formula": "Pt2Ge", "space_group": "P-62m", "lattice_lengths_A": [6.712, 6.712, 3.548], "face": "(10-10)", "cells_in_the_ending": 1, "outer_planes_before_relaxing": "PtGe, Pt at 0.6 Å, Pt₂Ge at 2.2 Å", "on_the_relaxed_bare_face": "each element's outermost atom lies at a depth of 0.0 Å for Ge and 0.0 Å for Pt", "bare_work_function_eV": 5.12}, "film": {"formula": "Pd4Se", "space_group": "P-42_1c", "lattice_lengths_A": [5.255, 5.255, 5.677], "face": "(100)", "cells_in_the_ending": 1, "outer_planes_before_relaxing": "Pd, Pd₂ at 0.6 Å, Pd at 1.3 Å, Se at 2.0 Å", "on_the_relaxed_bare_face": "each element's outermost atom lies at a depth of 0.0 Å for Pd and 1.6 Å for Se", "note": "The lattice lengths are the unstrained crystal's, and the bare levels the strained film's.", "bare_work_function_eV": 4.83}, "fit": "4 cells of Pd₄Se(100) on 5 of Pt₂Ge(10-10), with [011] along [1-213], in 119.1 Å² and 190 atoms; the film is strained by +2.2% and −2.4% in the plane and +0.4% along its normal", "values": {"work_of_separation_J_per_m2": 3.25, "shortest_distance_across_A": 2.38, "contact_potential_eV": -0.29}, "standard_errors": {}, "definitions": {"work_of_separation_J_per_m2": "The energy to part the interface into two relaxed slabs, with the film still strained.", "shortest_distance_across_A": "The shortest distance between an atom of the substrate and one of the film.", "contact_potential_eV": "The film's work function less the substrate's, on the bare faces that join."}, "search": ["the learned potential PET-MAD, with D3's dispersion, relaxed 32 placings of 2 pairs of endings, and has a work of separation of 3.44 J/m² for this one", "Pt₂Ge ends, before relaxing and in one cell of its face, in PtGe, Pt at 0.6 Å, Pt₂Ge at 2.2 Å", "Pd₄Se ends, before relaxing and in one cell of its face, in Pd, Pd₂ at 0.6 Å, Pd at 1.3 Å, Se at 2.0 Å"], "other_endings": ["in the same DFT with Pd₄Se ending in Se, Pd at 0.7 Å, Pd₂ at 1.3 Å, Pd at 2.0 Å, which ranks 1.17 J/m² behind: contact potential +0.06 eV and work of separation 2.09 J/m², with a bare work function of 5.18 eV for Pd₄Se and Se–Pt nearest across (its joined cell's furthest atom, of Pt, moved 1.92 Å; less sure, for a rearranged joined cell)"], "bonding": "shortest distance across 2.38 Å (Pd–Ge, the film's atom first); contacts within 1.17 times their covalent radii and 0.7 Å of both atoms' shortest: Pd–Ge 9.2 per nm² at 2.38–2.59 Å, Pd–Pt 26.9 per nm² at 2.64–3.08 Å", "structure": {"cell_A": [[3.548, 6.712, 0.0], [-14.192, 6.712, 0.0], [0.0, 0.0, 38.4]], "symbols": "Pt Ge Pt Pt Pt Ge Pt Ge Pt Pt Ge Pt Pt Pt Ge Pt Ge Pt Pt Ge Pt Pt Pt Ge Pt Ge Pt Pt Ge Pt Pt Pt Ge Pt Ge Pt Pt Ge Pt Pt Pt Ge Pt Ge Pt Pt Ge Pt Pt Pt Ge Pt Ge Pt Pt Ge Pt Pt Pt Ge Pt Ge Pt Pt Ge Pt Pt Pt Ge Pt Ge Pt Pt Ge Pt Pt Pt Ge Pt Ge Pt Pt Ge Pt Pt Pt Ge Pt Ge Pt Se Pd Pd Pd Pd Se Pd Pd Pd Pd Se Pd Pd Pd Pd Se Pd Pd Pd Pd Se Pd Pd Pd Pd Se Pd Pd Pd Pd Se Pd Pd Pd Pd Se Pd Pd Pd Pd Se Pd Pd Pd Pd Se Pd Pd Pd Pd Se Pd Pd Pd Pd Se Pd Pd Pd Pd Se Pd Pd Pd Pd Se Pd Pd Pd Pd Se Pd Pd Pd Pd Se Pd Pd Pd Pd Se Pd Pd Pd Pd Se Pd Pd Pd Pd Se Pd Pd Pd Pd Se Pd Pd Pd Pd", "substrate_atoms": 90, "positions_from_the_learned_potential_A": [[-10.68, 8.22, 7.37], [-12.45, 6.39, 7.35], [-8.91, 10.53, 7.71], [-10.68, 12.43, 9.05], [-8.91, 8.0, 9.5], [-10.68, 9.92, 9.32], [-8.9, 10.95, 10.95], [-8.79, 6.58, 11.38], [-10.66, 8.77, 11.59], [-10.57, 12.2, 12.88], [-8.63, 10.14, 13.26], [-8.91, 7.76, 13.57], [-10.75, 9.27, 15.46], [-8.8, 11.59, 15.22], [-10.53, 6.74, 15.19], [-8.82, 7.62, 16.96], [-8.6, 10.11, 17.22], [-10.63, 12.1, 17.23], [-7.13, 8.22, 7.37], [-8.91, 6.39, 7.35], [-5.36, 10.53, 7.71], [-10.68, 5.72, 9.05], [-5.36, 8.0, 9.5], [-7.13, 9.92, 9.32], [-8.9, 4.24, 10.95], [-5.24, 6.58, 11.38], [-7.12, 8.77, 11.59], [-10.58, 5.45, 12.91], [-5.2, 10.07, 13.26], [-5.4, 7.68, 13.61], [-7.18, 9.26, 15.28], [-9.02, 4.75, 15.27], [-7.27, 6.58, 15.23], [-5.5, 7.45, 16.66], [-5.4, 9.83, 17.24], [-11.54, 6.88, 17.33], [-3.58, 8.22, 7.37], [-5.36, 6.39, 7.35], [-5.36, 3.82, 7.71], [-7.13, 5.72, 9.05], [-1.81, 8.0, 9.5], [-3.58, 9.92, 9.32], [-5.36, 4.24, 10.95], [-1.7, 6.58, 11.38], [-3.57, 8.77, 11.59], [-7.12, 5.46, 12.95], [-5.36, 3.3, 13.18], [-1.87, 7.65, 13.6], [-3.59, 9.23, 15.34], [-5.31, 4.77, 15.06], [-3.65, 6.63, 15.24], [-1.83, 7.35, 16.74], [-5.27, 3.05, 17.2], [-7.03, 4.76, 17.2], [-0.04, 1.51, 7.37], [1.74, 6.39, 7.35], [1.74, 3.82, 7.71], [-0.04, 5.72, 9.05], [-12.46, 8.0, 9.5], [-0.03, 3.21, 9.32], [1.74, 4.24, 10.95], [-12.34, 6.58, 11.38], [-0.02, 2.06, 11.59], [0.02, 5.43, 12.81], [-12.0, 10.04, 13.24], [-12.31, 7.61, 13.61], [0.07, 2.69, 14.61], [1.81, 4.91, 15.06], [-14.09, 6.81, 15.19], [0.31, 1.47, 17.32], [1.56, 3.63, 17.12], [-0.53, 5.03, 17.42], [-0.04, 8.22, 7.37], [-1.81, 6.39, 7.35], [-1.81, 3.82, 7.71], [-3.59, 5.72, 9.05], [-1.81, 1.29, 9.5], [-3.58, 3.21, 9.32], [-1.81, 4.24, 10.95], [1.85, 6.58, 11.38], [-3.57, 2.06, 11.59], [-3.58, 5.48, 12.86], [-1.93, 3.22, 13.13], [1.77, 7.53, 13.64], [-3.57, 2.44, 15.23], [-1.81, 4.85, 14.92], [-0.08, 6.61, 15.09], [1.33, 7.0, 17.03], [-1.58, 2.94, 16.61], [-3.42, 4.68, 17.18], [-10.63, 6.36, 31.05], [-9.18, 8.11, 30.2], [-12.07, 7.89, 29.79], [-8.57, 11.82, 29.59], [-9.29, 5.38, 29.23], [-8.83, 9.72, 28.41], [-10.18, 7.69, 27.69], [-12.69, 6.41, 27.15], [-7.22, 10.92, 26.99], [-8.32, 5.52, 26.46], [-10.62, 6.32, 25.75], [-9.24, 8.26, 25.09], [-12.1, 7.93, 24.55], [-8.67, 11.8, 24.34], [-9.37, 5.46, 23.75], [-8.86, 9.61, 23.11], [-10.34, 7.68, 22.4], [-12.82, 6.17, 21.9], [-7.23, 10.77, 21.69], [-8.23, 5.33, 21.0], [-10.59, 6.14, 20.52], [-9.17, 7.91, 19.74], [-12.17, 7.85, 19.73], [-8.77, 11.71, 19.14], [-9.46, 5.33, 18.37], [-3.53, 3.01, 31.05], [-2.09, 4.76, 30.2], [-4.97, 4.53, 29.79], [-1.48, 8.47, 29.59], [-2.19, 2.03, 29.23], [-1.73, 6.36, 28.41], [-3.09, 4.34, 27.69], [-5.6, 3.05, 27.15], [-0.12, 7.56, 26.99], [-1.23, 2.16, 26.46], [-3.52, 2.97, 25.75], [-2.15, 4.91, 25.09], [-5.0, 4.58, 24.55], [-1.57, 8.44, 24.34], [-2.23, 2.08, 23.89], [-1.72, 6.32, 23.14], [-3.13, 4.37, 22.53], [-5.76, 3.04, 21.82], [-0.2, 7.73, 21.83], [-1.25, 2.19, 21.33], [-3.61, 3.18, 20.54], [-2.11, 4.97, 19.69], [-5.22, 4.56, 19.3], [-1.53, 8.36, 19.25], [-2.2, 2.21, 18.82], [1.79, 4.68, 31.05], [3.23, 6.43, 30.2], [0.35, 6.21, 29.79], [0.3, 3.43, 29.59], [-11.06, 10.42, 29.23], [0.04, 1.33, 28.41], [2.24, 6.02, 27.69], [-0.28, 4.73, 27.15], [-12.54, 9.24, 26.99], [-10.1, 10.55, 26.46], [1.8, 4.64, 25.75], [3.17, 6.58, 25.09], [0.32, 6.26, 24.55], [0.2, 3.41, 24.34], [-11.09, 10.57, 23.8], [0.08, 1.21, 23.11], [2.1, 6.1, 22.4], [-0.3, 4.78, 21.88], [-12.61, 9.39, 21.88], [-10.07, 10.25, 21.01], [2.03, 4.73, 20.43], [3.11, 6.74, 19.59], [0.34, 6.34, 19.57], [0.34, 3.32, 19.37], [-10.7, 9.58, 18.33], [-5.3, 8.04, 31.05], [-3.86, 9.79, 30.2], [-6.75, 9.57, 29.79], [-6.8, 6.79, 29.59], [-3.97, 7.06, 29.23], [-7.06, 4.68, 28.41], [-4.86, 9.37, 27.69], [-7.37, 8.08, 27.15], [-5.44, 5.88, 26.99], [-3.0, 7.19, 26.46], [-5.3, 8.0, 25.75], [-3.92, 9.94, 25.09], [-6.77, 9.61, 24.55], [-6.89, 6.77, 24.34], [-4.03, 7.13, 23.84], [-7.12, 4.63, 23.11], [-4.93, 9.34, 22.4], [-7.43, 7.96, 21.89], [-5.48, 5.87, 21.76], [-3.01, 7.13, 21.24], [-5.33, 7.93, 20.44], [-4.09, 9.8, 19.42], [-7.03, 9.54, 19.12], [-6.85, 6.75, 18.94], [-3.83, 6.96, 18.64]], "relaxed_positions_A": [[-10.68, 8.22, 7.37], [-12.45, 6.39, 7.35], [-8.91, 10.53, 7.71], [-10.68, 12.43, 9.05], [-8.91, 8.0, 9.5], [-10.68, 9.92, 9.32], [-8.9, 10.95, 10.95], [-8.79, 6.58, 11.38], [-10.66, 8.77, 11.59], [-10.59, 12.17, 12.87], [-8.62, 10.12, 13.25], [-8.94, 7.75, 13.57], [-10.75, 9.21, 15.56], [-8.78, 11.59, 15.17], [-10.49, 6.67, 15.22], [-8.77, 7.57, 17.01], [-8.68, 10.07, 17.2], [-10.6, 12.04, 17.2], [-7.13, 8.22, 7.37], [-8.91, 6.39, 7.35], [-5.36, 10.53, 7.71], [-10.68, 5.72, 9.05], [-5.36, 8.0, 9.5], [-7.13, 9.92, 9.32], [-8.9, 4.24, 10.95], [-5.24, 6.58, 11.38], [-7.12, 8.77, 11.59], [-10.59, 5.45, 12.9], [-5.23, 10.0, 13.2], [-5.39, 7.63, 13.63], [-7.18, 9.24, 15.32], [-8.95, 4.69, 15.16], [-7.27, 6.58, 15.21], [-5.52, 7.44, 16.69], [-5.39, 9.84, 17.2], [-11.55, 6.91, 17.31], [-3.58, 8.22, 7.37], [-5.36, 6.39, 7.35], [-5.36, 3.82, 7.71], [-7.13, 5.72, 9.05], [-1.81, 8.0, 9.5], [-3.58, 9.92, 9.32], [-5.36, 4.24, 10.95], [-1.7, 6.58, 11.38], [-3.57, 8.77, 11.59], [-7.12, 5.45, 12.92], [-5.36, 3.29, 13.18], [-1.86, 7.63, 13.6], [-3.59, 9.19, 15.34], [-5.34, 4.76, 15.06], [-3.64, 6.59, 15.27], [-1.84, 7.35, 16.75], [-5.34, 3.06, 17.2], [-7.07, 4.79, 17.21], [-0.04, 1.51, 7.37], [1.74, 6.39, 7.35], [1.74, 3.82, 7.71], [-0.04, 5.72, 9.05], [-12.46, 8.0, 9.5], [-0.03, 3.21, 9.32], [1.74, 4.24, 10.95], [-12.34, 6.58, 11.38], [-0.02, 2.06, 11.59], [0.0, 5.43, 12.82], [-12.09, 10.02, 13.21], [-12.29, 7.59, 13.62], [0.06, 2.6, 14.72], [1.81, 4.87, 15.05], [-14.11, 6.76, 15.17], [0.24, 1.38, 17.37], [1.53, 3.51, 17.07], [-0.56, 5.01, 17.43], [-0.04, 8.22, 7.37], [-1.81, 6.39, 7.35], [-1.81, 3.82, 7.71], [-3.59, 5.72, 9.05], [-1.81, 1.29, 9.5], [-3.58, 3.21, 9.32], [-1.81, 4.24, 10.95], [1.85, 6.58, 11.38], [-3.57, 2.06, 11.59], [-3.58, 5.46, 12.87], [-1.88, 3.22, 13.12], [1.74, 7.55, 13.62], [-3.57, 2.42, 15.27], [-1.8, 4.79, 14.94], [-0.08, 6.59, 15.11], [1.31, 6.92, 17.07], [-1.6, 2.91, 16.66], [-3.45, 4.65, 17.18], [-10.64, 6.36, 31.06], [-9.2, 8.11, 30.22], [-12.08, 7.88, 29.81], [-8.59, 11.82, 29.61], [-9.3, 5.38, 29.25], [-8.84, 9.71, 28.42], [-10.2, 7.69, 27.71], [-12.71, 6.4, 27.17], [-7.23, 10.91, 27.0], [-8.34, 5.51, 26.48], [-10.63, 6.32, 25.77], [-9.26, 8.26, 25.11], [-12.11, 7.93, 24.56], [-8.68, 11.79, 24.35], [-9.41, 5.41, 23.77], [-8.85, 9.62, 23.12], [-10.27, 7.68, 22.45], [-12.78, 6.23, 21.95], [-7.26, 10.76, 21.62], [-8.26, 5.35, 21.03], [-10.59, 6.18, 20.55], [-9.17, 7.99, 19.79], [-12.26, 7.77, 19.71], [-8.73, 11.67, 19.11], [-9.49, 5.33, 18.41], [-3.55, 3.0, 31.06], [-2.1, 4.75, 30.22], [-4.99, 4.53, 29.81], [-1.49, 8.46, 29.61], [-2.21, 2.02, 29.25], [-1.75, 6.36, 28.42], [-3.1, 4.33, 27.71], [-5.61, 3.05, 27.17], [-0.14, 7.56, 27.0], [-1.24, 2.15, 26.48], [-3.54, 2.96, 25.77], [-2.16, 4.9, 25.11], [-5.01, 4.57, 24.56], [-1.58, 8.44, 24.35], [-2.26, 2.1, 23.88], [-1.73, 6.32, 23.16], [-3.14, 4.4, 22.53], [-5.74, 3.01, 21.88], [-0.18, 7.67, 21.84], [-1.23, 2.14, 21.3], [-3.61, 3.12, 20.6], [-2.12, 4.91, 19.73], [-5.21, 4.55, 19.31], [-1.58, 8.38, 19.27], [-2.26, 2.17, 18.82], [1.78, 4.68, 31.06], [3.22, 6.43, 30.22], [0.33, 6.21, 29.81], [0.28, 3.43, 29.61], [-11.08, 10.41, 29.25], [0.03, 1.32, 28.42], [2.22, 6.01, 27.71], [-0.29, 4.72, 27.17], [-12.56, 9.23, 27.0], [-10.11, 10.54, 26.48], [1.78, 4.64, 25.77], [3.16, 6.58, 25.11], [0.31, 6.25, 24.56], [0.19, 3.41, 24.35], [-11.11, 10.51, 23.83], [0.04, 1.25, 23.16], [2.15, 6.08, 22.47], [-0.28, 4.72, 21.92], [-12.57, 9.29, 21.87], [-10.11, 10.37, 21.09], [1.9, 4.69, 20.54], [3.04, 6.63, 19.6], [0.26, 6.34, 19.57], [0.35, 3.27, 19.32], [-10.78, 9.61, 18.43], [-5.32, 8.03, 31.06], [-3.88, 9.78, 30.22], [-6.76, 9.56, 29.81], [-6.81, 6.78, 29.61], [-3.98, 7.06, 29.25], [-7.07, 4.68, 28.42], [-4.88, 9.37, 27.71], [-7.39, 8.08, 27.17], [-5.46, 5.88, 27.0], [-3.02, 7.19, 26.48], [-5.31, 7.99, 25.77], [-3.94, 9.93, 25.11], [-6.79, 9.61, 24.56], [-6.91, 6.76, 24.35], [-4.07, 7.11, 23.85], [-7.15, 4.62, 23.13], [-4.95, 9.35, 22.42], [-7.39, 7.96, 21.9], [-5.49, 5.84, 21.76], [-3.02, 7.11, 21.24], [-5.29, 7.92, 20.45], [-4.1, 9.82, 19.41], [-7.0, 9.52, 19.06], [-6.85, 6.72, 19.01], [-3.8, 6.9, 18.63]], "largest_force_eV_per_A": 0.059}, "notes_on_the_results": {"warnings": ["The joined cell has rearranged, moving an atom of Pt in Pt₂Ge by 1.7 Å, and another search could end elsewhere."]}, "run_times": ["structure search with the learned potential PET-MAD and D3 (190 atoms): 386 s on 16 vCPUs (Intel Xeon).", "r²SCAN+rVV10 relaxation of a slab in our DFT code, 5 runs (90 to 190 atoms): 77 to 809 s each on 16 vCPUs (AMD EPYC, Intel Xeon).", "r²SCAN+rVV10 single point of a slab in our DFT code, 5 runs (90 to 190 atoms): 61 to 1,026 s each on 16 vCPUs (AMD EPYC, Intel Xeon)."]}